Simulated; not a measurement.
{"formula": "NaAcTc2O8", "space_group": "I-4", "property": "electric field gradients and quadrupole couplings", "method": {"name": "r²SCAN", "program": "dft", "known_error": "In our tests on 74 crystals, none a known magnet or with a U, 83 quadrupole couplings lay typically 10% from the measured ones, but small ones can be far off, and in four salts with nearly degenerate d orbitals Fe's Mössbauer splittings were mostly 1.6 to 3 times too large."}, "notes": ["The gradients are for atoms at rest. Vzz is the tensor's principal value of largest size. A coupling is the size of eQVzz/h, for the isotope's tabulated quadrupole moment Q (Stone, IAEA, INDC(NDS)-0833, 2021). A site's number counts its element's sites in the structure's order.", "We haven't compared a gradient at Ac with measurement, so the known error doesn't cover it.", "The gradients are those of the magnetic state, whose order, uneven filling of the orbitals or slight distortion can give a site a gradient or an asymmetry that the structure's symmetry forbids. Where it makes a site's atoms differ, the largest is given. An NQR line leaves out the hyperfine field of that order, which would split it.", "The values leave out spin–orbit coupling.", "The remaining notes are on the crystal's structure and ground state.", "r²SCAN can choose the wrong magnetic order, or give one to a crystal that really has none."], "caution": "Some of these results are doubtful; see the notes after them.", "values": {"sites": {"Na": {"Vzz_1e21_V_per_m2": -0.028, "asymmetry": 0.0, "Vzz_axis": "along c", "isotope": "23Na", "quadrupole_coupling_size_MHz": 0.071, "highest_NQR_line_MHz": 0.036}, "Ac": {"Vzz_1e21_V_per_m2": -8.76, "asymmetry": 0.0}, "Tc1": {"Vzz_1e21_V_per_m2": -8.94, "asymmetry": 0.0, "isotope": "99Tc", "quadrupole_coupling_size_MHz": 27.9, "highest_NQR_line_MHz": 4.65}, "Tc2": {"Vzz_1e21_V_per_m2": -6.59, "asymmetry": 0.0, "isotope": "99Tc", "quadrupole_coupling_size_MHz": 20.6, "highest_NQR_line_MHz": 3.43}, "O1": {"Vzz_1e21_V_per_m2": 5.69, "asymmetry": 0.83, "isotope": "17O", "quadrupole_coupling_size_MHz": 3.52, "highest_NQR_line_MHz": 0.957}, "O2": {"Vzz_1e21_V_per_m2": 5.7, "asymmetry": 0.97, "isotope": "17O", "quadrupole_coupling_size_MHz": 3.53, "highest_NQR_line_MHz": 0.937}}}, "structure": {"cell": {"a": 5.424, "c": 11.856}, "sites": [["Na", "2a", 0, 0, 0], ["Ac", "2c", 0, 0.5, 0.25], ["Tc", "2b", 0, 0, 0.5], ["Tc", "2d", 0, 0.5, 0.75], ["O", "8g", 0.1413, 0.2385, 0.4214], ["O", "8g", 0.1358, 0.7455, 0.8262]], "relaxed_in": "r²SCAN", "starting_structure": "a calculated one from the Alexandria database"}, "ground_state": {"method": "r²SCAN", "program": "dft", "energy_above_hull_meV_per_atom": 41, "magnetic_order": "ferrimagnetic"}, "notes_on_the_results": {"notes": ["Where the asymmetry is near 1, Vzz's sign and axis say little.", "The remaining notes are on the crystal's structure and ground state.", "Its opposed Tc moments are equal, as in an antiferromagnet, and it counts as ferrimagnetic only because no symmetry relates their sites.", "Without a U, the gap in r²SCAN of a compound with moments on an open d shell can be several times too narrow."]}, "run_times": {"this_property": ["r²SCAN single point with electric field gradients (12 atoms, 600 k-points, spin-polarised): 36 s on 16 vCPUs (Intel Xeon)."]}}